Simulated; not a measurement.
{"material": "amorphous Mg₀.₈B₀.₂O₁.₁ on GaN", "family": "amorphous insulators on GaN and silicon carbide", "design": {"channel": "GaN", "host": "Mg", "guest": "B", "share": 0.2, "nitrogen": 0}, "what": "one cell of amorphous Mg₀.₈B₀.₂O₁.₁", "formula": "Mg48B12O66", "method": "Quenched from the melt with the learned potential PET-MAD, which also gave the vibrations, and relaxed with its cell in r²SCAN (our DFT code). The gap with vibrations is from one snapshot, so its difference from the gap at rest is noisy. A gap is at Γ. It passes over one filled level for every 20 anions, and up to as many empty ones that are spread over fewer than ten atoms. The optical permittivity is from r²SCAN in VASP.", "check_against_measurements": {"summary": "Barriers for holes were compared with 18 photoemission values from three groups, mostly of simple oxides on GaN. A change of insulator within one group's values was 0.63 eV off, against 1.03 eV for predicting no change, but among the metal oxides alone it was hardly better than predicting no change. Barriers for electrons failed the same check (1.6 eV off, no better than no change), and oxynitrides, the interface's own dipole and the other properties are unchecked.", "properties": {"barrier for holes": {"bar": "missed, with an error in a change of 0.63 eV, where 0.5 was allowed and predicting no change gives 1.03", "least_change_taken_as_resolved": "0.65 eV"}}, "failed": {"barrier for electrons": "an error in a change of 1.63 eV, against a bar of 0.50 and 1.60 for predicting no change"}}, "known_limit": "Against 12 measured cases on GaN and SiC, ten of this method's conduction edges were within about 0.8 eV, as often high as low. MgO's was about 3 eV too low, and that of an oxide of Al and Ti 1.5 eV too high. So a change in the barrier for electrons between insulators was no better than predicting none.", "caveats": ["By our own rule, a cell is partly crystallised if its cations' strongest Bragg peak is over half a perfect crystal's. Glassy ones have 0.15 to 0.4 of it, and some lie between.", "The hybrid's gaps of these glasses can miss those of real films by about 2 eV either way. Silica's is 9.9 eV against a measured 8.9 (Afanas'ev and Stesmans, 2000), and MgO's barriers on GaN are 2.3 eV for holes and 0.1 for electrons, against a measured 1.2 and 2.8 (Supardan and colleagues, 2019)."], "quench_ps": 14.7, "partly_crystallised": false, "density_g_cm3": 2.709, "optical_permittivity_zz": 2.663, "gap_ev": {"r2scan": 3.745, "hse06": 4.783, "dielectric_dependent_pbe0": 6.712, "dielectric_dependent_pbe0_with_vibrations": 6.438}, "cations": {"B": {"anions_around": 3.0, "median_bond_angstrom": 1.372}, "Mg": {"anions_around": 4.667, "median_bond_angstrom": 2.012}}, "largest_force_left_ev_angstrom": 0.022, "structure_from_learned_potential": {"lattice_angstrom": [[11.308, 0.0, 0.0], [0.0, 11.308, 0.0], [0.0, 0.0, 11.308]], "sites_fractional": [["Mg", 0.0606, 0.8253, 0.4309], ["O", 0.9046, 0.5065, 0.1357], ["O", 0.9499, 0.6323, 0.8724], ["O", 0.1634, 0.2209, 0.2974], ["O", 0.9807, 0.3115, 0.3087], ["Mg", 0.5685, 0.3472, 0.2269], ["Mg", 0.6521, 0.1905, 0.6666], ["Mg", 0.1635, 0.3481, 0.9014], ["O", 0.1297, 0.6029, 0.0714], ["B", 0.8915, 0.8636, 0.5812], ["Mg", 0.4982, 0.8185, 0.9916], ["O", 0.6586, 0.1098, 0.4468], ["O", 0.011, 0.3381, 0.989], ["Mg", 0.1245, 0.6219, 0.9028], ["O", 0.964, 0.8145, 0.1055], ["B", 0.1075, 0.3965, 0.5696], ["Mg", 0.9606, 0.1722, 0.9932], ["O", 0.4773, 0.8283, 0.5318], ["Mg", 0.9693, 0.7996, 0.9348], ["B", 0.4513, 0.0731, 0.138], ["B", 0.3323, 0.6541, 0.3217], ["B", 0.5148, 0.3979, 0.7222], ["O", 0.8948, 0.9035, 0.4621], ["Mg", 0.7126, 0.4532, 0.5635], ["Mg", 0.3078, 0.9275, 0.2568], ["O", 0.9673, 0.7762, 0.6125], ["O", 0.2331, 0.8672, 0.1066], ["Mg", 0.9176, 0.5984, 0.4829], ["Mg", 0.7737, 0.8314, 0.3556], ["O", 0.2348, 0.3386, 0.0652], ["B", 0.7107, 0.153, 0.915], ["O", 0.8117, 0.2101, 0.6084], ["Mg", 0.186, 0.0181, 0.5165], ["O", 0.1536, 0.4309, 0.2806], ["O", 0.6705, 0.4841, 0.245], ["O", 0.5753, 0.5424, 0.5011], ["O", 0.628, 0.3634, 0.6857], ["Mg", 0.9702, 0.6624, 0.1949], ["Mg", 0.7865, 0.8297, 0.1017], ["Mg", 0.3475, 0.7401, 0.8123], ["Mg", 0.4983, 0.2809, 0.9815], ["O", 0.1514, 0.4899, 0.7977], ["Mg", 0.4979, 0.0367, 0.8017], ["Mg", 0.0137, 0.119, 0.2935], ["Mg", 0.4868, 0.0564, 0.4952], ["O", 0.7946, 0.828, 0.9231], ["O", 0.9773, 0.1396, 0.8199], ["O", 0.6759, 0.7065, 0.6967], ["O", 0.868, 0.4024, 0.802], ["O", 0.7657, 0.7034, 0.4976], ["O", 0.1805, 0.781, 0.8494], ["O", 0.3477, 0.5986, 0.2183], ["Mg", 0.2567, 0.9236, 0.9432], ["Mg", 0.8297, 0.4137, 0.266], ["O", 0.4952, 0.1232, 0.6531], ["O", 0.9992, 0.9361, 0.8307], ["O", 0.2263, 0.3856, 0.5535], ["O", 0.0339, 0.6668, 0.3639], ["Mg", 0.5757, 0.8657, 0.2138], ["O", 0.5048, 0.4343, 0.836], ["Mg", 0.5154, 0.5454, 0.9791], ["O", 0.3979, 0.674, 0.965], ["Mg", 0.0778, 0.9256, 0.1596], ["Mg", 0.4284, 0.4533, 0.4652], ["Mg", 0.7706, 0.6756, 0.8478], ["O", 0.0328, 0.305, 0.5889], ["Mg", 0.5311, 0.6762, 0.6068], ["Mg", 0.6994, 0.4086, 0.8429], ["O", 0.5343, 0.1595, 0.1207], ["B", 0.2984, 0.1639, 0.8762], ["O", 0.8569, 0.1366, 0.383], ["O", 0.367, 0.6518, 0.6675], ["O", 0.8213, 0.9322, 0.6528], ["O", 0.7905, 0.1081, 0.9956], ["O", 0.7075, 0.232, 0.2717], ["O", 0.0402, 0.0926, 0.1244], ["O", 0.4742, 0.9458, 0.3564], ["Mg", 0.9028, 0.2914, 0.4733], ["O", 0.6189, 0.7469, 0.0895], ["Mg", 0.3273, 0.2063, 0.3413], ["Mg", 0.8155, 0.0541, 0.5296], ["Mg", 0.9271, 0.266, 0.7212], ["Mg", 0.2729, 0.6948, 0.0933], ["O", 0.7987, 0.7003, 0.2477], ["O", 0.4214, 0.3478, 0.3267], ["O", 0.2235, 0.0957, 0.9443], ["B", 0.7353, 0.1592, 0.3653], ["Mg", 0.3177, 0.749, 0.5228], ["O", 0.3204, 0.1236, 0.4911], ["B", 0.03, 0.041, 0.7735], ["O", 0.3183, 0.7723, 0.336], ["O", 0.6778, 0.0814, 0.8193], ["B", 0.7561, 0.6692, 0.614], ["O", 0.7288, 0.9477, 0.2204], ["O", 0.2552, 0.2412, 0.7928], ["O", 0.0964, 0.0323, 0.6733], ["B", 0.5108, 0.8454, 0.4172], ["Mg", 0.9749, 0.5259, 0.7304], ["O", 0.8254, 0.5733, 0.6453], ["Mg", 0.2008, 0.1715, 0.1087], ["O", 0.4724, 0.9568, 0.107], ["O", 0.5902, 0.7737, 0.3601], ["Mg", 0.0827, 0.4417, 0.1133], ["O", 0.4181, 0.1572, 0.8952], ["Mg", 0.7001, 0.1009, 0.1482], ["Mg", 0.7223, 0.5958, 0.1245], ["Mg", 0.6688, 0.6104, 0.3644], ["Mg", 0.1498, 0.5469, 0.4078], ["Mg", 0.3379, 0.2303, 0.6341], ["Mg", 0.1023, 0.8477, 0.7028], ["O", 0.3177, 0.5905, 0.4288], ["Mg", 0.8152, 0.9638, 0.8243], ["O", 0.3451, 0.0983, 0.1973], ["O", 0.4238, 0.3911, 0.6433], ["Mg", 0.2847, 0.497, 0.6868], ["B", 0.1008, 0.3239, 0.2998], ["O", 0.1885, 0.849, 0.5511], ["O", 0.4861, 0.4135, 0.0853], ["O", 0.6647, 0.2624, 0.9266], ["Mg", 0.8977, 0.4733, 0.9628], ["O", 0.7069, 0.5455, 0.9508], ["O", 0.0609, 0.5122, 0.56], ["O", 0.4165, 0.8952, 0.8562], ["O", 0.1187, 0.9697, 0.3375], ["O", 0.829, 0.4459, 0.4392], ["Mg", 0.338, 0.4262, 0.179]]}, "structure_after_r2scan": {"lattice_angstrom": [[11.314, 0.027, 0.251], [0.027, 11.326, -0.011], [0.251, -0.011, 11.257]], "sites_fractional": [["Mg", 0.0607, 0.8246, 0.4304], ["O", 0.9011, 0.5064, 0.1343], ["O", 0.9496, 0.6333, 0.8717], ["O", 0.1621, 0.2196, 0.3036], ["O", 0.9802, 0.3134, 0.3001], ["Mg", 0.5669, 0.3481, 0.2275], ["Mg", 0.6526, 0.1901, 0.6654], ["Mg", 0.1631, 0.3473, 0.9013], ["O", 0.1255, 0.6013, 0.0722], ["B", 0.8884, 0.863, 0.58], ["Mg", 0.497, 0.817, 0.9935], ["O", 0.6604, 0.112, 0.453], ["O", 0.0099, 0.336, 0.9913], ["Mg", 0.1211, 0.622, 0.9031], ["O", 0.964, 0.8155, 0.1022], ["B", 0.1129, 0.3979, 0.5651], ["Mg", 0.963, 0.1696, 0.9933], ["O", 0.4746, 0.8337, 0.5368], ["Mg", 0.9684, 0.8022, 0.9308], ["B", 0.4527, 0.0725, 0.1381], ["B", 0.3365, 0.6558, 0.3177], ["B", 0.5155, 0.3978, 0.7248], ["O", 0.8929, 0.9018, 0.4596], ["Mg", 0.7089, 0.4577, 0.562], ["Mg", 0.3059, 0.9272, 0.2526], ["O", 0.9658, 0.7771, 0.6098], ["O", 0.2335, 0.8642, 0.1058], ["Mg", 0.9181, 0.5982, 0.4827], ["Mg", 0.7725, 0.8322, 0.3547], ["O", 0.234, 0.336, 0.0645], ["B", 0.7106, 0.1537, 0.9147], ["O", 0.8164, 0.2079, 0.6104], ["Mg", 0.1885, 0.0168, 0.5124], ["O", 0.1555, 0.4293, 0.2811], ["O", 0.6686, 0.4828, 0.2491], ["O", 0.5724, 0.5438, 0.5027], ["O", 0.6298, 0.3632, 0.685], ["Mg", 0.9702, 0.6616, 0.1899], ["Mg", 0.7856, 0.8271, 0.1022], ["Mg", 0.3486, 0.7406, 0.8129], ["Mg", 0.4975, 0.2824, 0.9823], ["O", 0.1503, 0.4893, 0.7983], ["Mg", 0.498, 0.0372, 0.8045], ["Mg", 0.0153, 0.1183, 0.2943], ["Mg", 0.4878, 0.0576, 0.4985], ["O", 0.7938, 0.8266, 0.9242], ["O", 0.9842, 0.1442, 0.8188], ["O", 0.6699, 0.7072, 0.7025], ["O", 0.8724, 0.402, 0.8004], ["O", 0.764, 0.7024, 0.5006], ["O", 0.1779, 0.7823, 0.8479], ["O", 0.3406, 0.5968, 0.2144], ["Mg", 0.2556, 0.9224, 0.9424], ["Mg", 0.8271, 0.4116, 0.2654], ["O", 0.4947, 0.1249, 0.6563], ["O", 0.995, 0.9389, 0.827], ["O", 0.2328, 0.3877, 0.5555], ["O", 0.0338, 0.6685, 0.3592], ["Mg", 0.5739, 0.8646, 0.2161], ["O", 0.5048, 0.4348, 0.8392], ["Mg", 0.5161, 0.5457, 0.9825], ["O", 0.3982, 0.6735, 0.9636], ["Mg", 0.0767, 0.9238, 0.1587], ["Mg", 0.4257, 0.4543, 0.4673], ["Mg", 0.7702, 0.6749, 0.8496], ["O", 0.0371, 0.306, 0.5784], ["Mg", 0.5314, 0.6808, 0.6063], ["Mg", 0.7019, 0.4089, 0.8402], ["O", 0.5367, 0.158, 0.1214], ["B", 0.2989, 0.163, 0.8789], ["O", 0.8585, 0.1378, 0.3825], ["O", 0.366, 0.652, 0.6671], ["O", 0.8174, 0.9317, 0.6538], ["O", 0.7907, 0.1078, 0.9921], ["O", 0.709, 0.2307, 0.2733], ["O", 0.0407, 0.091, 0.1252], ["O", 0.4779, 0.9499, 0.3593], ["Mg", 0.9038, 0.2936, 0.4722], ["O", 0.6149, 0.7435, 0.0914], ["Mg", 0.3261, 0.2059, 0.3438], ["Mg", 0.8174, 0.0536, 0.5302], ["Mg", 0.9316, 0.2653, 0.7175], ["Mg", 0.2686, 0.6917, 0.0916], ["O", 0.7966, 0.7, 0.2455], ["O", 0.4189, 0.3475, 0.3295], ["O", 0.2217, 0.0921, 0.9444], ["B", 0.7373, 0.1599, 0.3675], ["Mg", 0.3201, 0.7481, 0.5223], ["O", 0.3228, 0.1234, 0.4935], ["B", 0.0302, 0.0431, 0.7698], ["O", 0.3333, 0.7745, 0.3307], ["O", 0.6757, 0.0812, 0.8215], ["B", 0.7531, 0.67, 0.6183], ["O", 0.7273, 0.9469, 0.2201], ["O", 0.2581, 0.2392, 0.795], ["O", 0.0958, 0.0317, 0.6661], ["B", 0.5112, 0.8501, 0.4206], ["Mg", 0.9759, 0.5274, 0.7289], ["O", 0.8231, 0.5752, 0.6494], ["Mg", 0.2022, 0.1695, 0.109], ["O", 0.4741, 0.9554, 0.1092], ["O", 0.592, 0.7759, 0.3644], ["Mg", 0.0777, 0.439, 0.1152], ["O", 0.417, 0.1583, 0.9014], ["Mg", 0.7005, 0.0997, 0.1496], ["Mg", 0.7206, 0.5933, 0.1252], ["Mg", 0.6685, 0.6127, 0.3649], ["Mg", 0.1519, 0.5521, 0.4008], ["Mg", 0.3404, 0.2305, 0.6354], ["Mg", 0.1005, 0.8475, 0.6993], ["O", 0.3188, 0.5936, 0.4264], ["Mg", 0.8111, 0.9631, 0.8262], ["O", 0.3437, 0.0987, 0.1967], ["O", 0.4261, 0.3903, 0.6476], ["Mg", 0.2866, 0.4972, 0.6885], ["B", 0.1005, 0.3233, 0.2997], ["O", 0.1882, 0.8465, 0.5452], ["O", 0.4861, 0.4132, 0.089], ["O", 0.6667, 0.2641, 0.9264], ["Mg", 0.8967, 0.4694, 0.962], ["O", 0.7076, 0.5431, 0.9518], ["O", 0.0638, 0.5134, 0.5564], ["O", 0.4175, 0.8942, 0.858], ["O", 0.1216, 0.9684, 0.3357], ["O", 0.8304, 0.447, 0.439], ["Mg", 0.3333, 0.4233, 0.1811]]}, "run_times": ["r²SCAN and HSE06 on the channel's crystal in our DFT code (4 atoms): 11 s on 16 vCPUs (Intel Xeon).", "melt, quench and vibrations of the glass with PET-MAD, 6 runs (126 atoms): 6,034 to 6,308 s each on 4 vCPUs (AMD EPYC).", "r²SCAN relaxation of the glass in our DFT code, 6 runs (126 atoms): 166 to 426 s each on 16 vCPUs (AMD EPYC).", "levels of the glass in our DFT code, once with HSE06 and twice with dielectric-dependent PBE0, 6 runs (126 atoms): 263 to 606 s each on 16 vCPUs (AMD EPYC, Intel Xeon).", "melt and quench of the insulator on the channel with PET-MAD, 10 runs (324 atoms): 1,649 to 8,373 s each on 16 vCPUs (AMD EPYC).", "r²SCAN relaxation of the stack in our DFT code, 10 runs (414 atoms): 363 to 1,148 s each on 16 vCPUs (AMD EPYC, Intel Xeon)."]}